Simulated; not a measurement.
{"subject": "A step of wet etching: the Si–Si bond of Si(OH)₃–SiH₃, attacked in water by F⁻, with 6 further water molecules", "context": "The cluster is a free molecule that stands for one site of silicon, with no lattice to hold it. The etchant is met in ammonium fluoride and buffered HF. Clusters and etchants are crossed systematically, so this needn't be a workable etch, and one step's rate isn't a film's etch rate.", "cluster_smiles": "O[Si:1](O)(O)[SiH3:2]", "etchant_smiles": "[F-:3]", "numbered_atoms": "1 is the centre, 2 leaves it, and 3 or an atom like it attacks. Protons on N, O, S and halogens are free to move, so the names are of the starting forms.", "total_charge": -1, "method": {"search": "A learned potential (OrbMol-v2), with a correction for the solvent that we fitted to DFT, searched at random for the complexes, intermediates and saddles, with protons passing directly or by way of the other molecules. It kept only paths on which the named etchant breaks the named bond, though a water may bind the centre too, and which leave the cluster's other bonds whole. So an attack by another of the molecules, on another bond or on a capping group may be faster. Most of that search ran on a quicker network that we taught to copy the potential, which then refined the lowest. All structures are closed shells, so no path by way of radicals, or of the solid's own electrons and holes, was searched.", "structures_and_vibrations": "B3LYP-D4 in PySCF, in a C-PCM continuum of water with SMD's radii (but at least 2 Å for metals), then converged the lowest candidates, followed each saddle downhill to both its ends by relaxations in short steps, and gave the vibrations, by differences of its forces. Its basis is def2-SVP on H to F, and def2-TZVP on heavier atoms without the main groups' f functions, with diffuse functions on N, chalcogens and halogens. Every structure, vibration and energy here is from DFT or beyond. ", "energies": "Final energies are single points by PySCF, in the def2-TZVPD basis with density fitting, in SMD's continuum of water at 25 °C, with SMD18's radii for Br and I and at least 2 Å for each metal. Elements past Kr have def2's scalar-relativistic core potentials, and there is no other relativity, no spin–orbit coupling and no counterpoise correction. The second continuum is C-PCM, with 1.2 times the van der Waals radii (1.32 Å for H, and at least 2.4 Å for metals) and no surface tensions. The values in a vacuum are on the same structures. There most ions with two or more negative charges don't bind their last electrons, which only the basis holds in. CCSD(T) is a composite estimate of its basis limit in a vacuum, with ωB97M-V's solvation energy added: Hartree–Fock in quadruple zeta, MP2's correlation extrapolated from triple and quadruple zeta (both by PySCF), and Psi4's DLPNO-CCSD(T) less its local MP2 in triple zeta, with its normal cut-offs, but for a tight one on pairs and looser ones on triples. The bases are jun-cc-pV(n+d)Z for H, B to F and Al to Cl, cc-pwCVnZ for the d block, and aug-cc-pwCVnZ less its highest diffuse shell for the heavier p block, with core potentials from Cu on. The d block's outer cores and the heavier p block's d shells are correlated, and other cores are frozen. On 14 small reactions of ours, the local approximation was 0.014 eV (0.6% of their mean size) from canonical CCSD(T) on average, and at most 0.04 eV (3%), and bound every complex a little too weakly.", "charges_and_bond_orders": "Charges, Wiberg's bond orders (both in intrinsic atomic orbitals) and frontier levels are ωB97M-V's in SMD. Atoms are numbered by their lines in that point's own structure, and angles are in degrees.", "free_energies": "A free energy adds to each method's energy the zero-point and thermal terms of a rigid rotor and harmonic oscillator, with Grimme's free-rotor entropy for soft modes, at 1 mol/L. Each state is the lowest arrangement that was found for it, with no symmetry number or entropy of conformers, so values are for one bond. Changes of conformer and of hydrogen bonds, the moves of protons away from an intermediate's centre or within the reactants' and products' complexes, and a metal's uptake of water are all taken to be fast.", "barriers_and_rates": "The barrier is the largest rise in free energy along the path, from the separate reactants, their complex, or any intermediate that is reached before that rise's top. B3LYP-D4, with estimated thermal terms, judges which minima off the path are so reached. But where such a minimum seemed deep enough to raise the barrier, and its way in lay within about 30 kJ/mol of that top, ωB97M-V at 25 °C settles it for all methods. Every method's barrier is along the path that is lowest by ωB97M-V, which needn't be its own lowest. Rates are Eyring's, with no tunnelling or recrossing. The continuum is that of pure water at 25 °C at every temperature, which is a rough stand-in for a hot or concentrated bath, and its own entropy is counted in the energy. Bringing molecules together costs a gas's entropy here, so a barrier from the separate reactants probably grows too fast with temperature, by roughly 15 kJ/mol in 100 K, and these rates give no reliable activation energy."}, "known_errors": "These calculations missed their check against measurements, in every method. On 31 measured rates of molecules in water, ωB97M-V's barriers are 13 kJ/mol (17%) off on average, which is over a hundredfold in rate. It orders 49 of 53 clearly different pairs of molecules' rates rightly, but its differences are about as far off as the measured ones are large. Against 19 etch rates of Si, Ge and their compounds, each taken as one site's barrier, it's 27 kJ/mol (30%) off, and orders only 16 of 21 clear pairs rightly, so it doesn't predict selectivities. Its 22 activation energies are 30 kJ/mol (51%) too low on average. No molecule tested an oxidation, fluoride's attack on Si, or any bond of Si or Ge but Si–O, and nothing tested HfO₂, ZrO₂, a low-k film or any III–V compound but AlN. For Si–Si and Si–H bonds, ωB97M-V's barriers are 4 kJ/mol (5%) off on average against five etch rates of silicon, in baths with no oxidant. In our own tests, three new searches in place of the one, with an earlier and less thorough way of following them up, moved 102 barriers by 4 kJ/mol (6%) on average, 13 of them by over 10, and by at most 26. Converging and vibrating the structures again in a triple-zeta basis on every atom moved 21 smaller cases' barriers by 1.2 kJ/mol (1.4%) on average, and by at most 4. The forces leave out the grid's response. Adding it, on a finer grid, moved 34 structures' free energies by 0.3 kJ/mol on average (0.4% of a typical barrier), and by at most 3.", "separate_reactants": {"about": "The zero of every level is the cluster alone at 1 mol/L, and the etchant together with its waters at 1 mol/L, each in the continuum. The etchant's waters are arranged as in a further search, for forms with fewer hydrogen bonds, whose softer vibrations lower the free energy. ", "cluster": {"centre": "Si2", "centre's_charge": 1.56, "centre's_neighbours": [{"atoms": "Si2–Si5", "group": "SiH₃, which leaves", "length_ang": 2.341, "bond_order": 0.9, "charge": 0.3}, {"atoms": "Si2–O1", "group": "OH", "length_ang": 1.649, "bond_order": 0.74, "charge": -0.91, "hydrogen_bonds_accepted": 0, "angle_from_the_leaving_atom": 114}, {"atoms": "Si2–O3", "group": "OH", "length_ang": 1.648, "bond_order": 0.76, "charge": -0.91, "hydrogen_bonds_accepted": 0, "angle_from_the_leaving_atom": 105}, {"atoms": "Si2–O4", "group": "OH", "length_ang": 1.649, "bond_order": 0.74, "charge": -0.91, "hydrogen_bonds_accepted": 0, "angle_from_the_leaving_atom": 114}], "highest_filled_eV": -10.131, "lowest_empty_eV": 0.69}, "etchant_with_its_waters": {"molecules": "F⁻ + 6 H₂O", "highest_filled_eV": -11.14, "imaginary_modes_counted_as_real_per_cm": ["4i"]}}, "mechanism": "associative: the centre takes a new group, and the bond breaks afterwards", "lowest_path_found": [{"point": "the reactants' complex", "molecules": "Si₂H₆O₃ + F⁻ + 6 H₂O", "free_energy_at_25_C_kJ_per_mol": {"ωB97M-V": 22.0, "PBE0-D3(BJ)": 9.8, "r²SCAN-D4": 8.6, "LC-ωPBE-D3(BJ)": 25.5, "ωB97M-V in C-PCM": 3.7}, "energy_without_thermal_terms_by_ωB97M-V_kJ_per_mol": -66.5, "centre": "Si2", "centre's_charge": 1.53, "centre's_neighbours": [{"atoms": "Si2–Si5", "group": "SiH₃, which leaves", "length_ang": 2.341, "bond_order": 0.91, "charge": 0.3}, {"atoms": "Si2–O1", "group": "OH", "length_ang": 1.634, "bond_order": 0.8, "charge": -0.96, "hydrogen_bonds_accepted": 0, "angle_from_the_leaving_atom": 107}, {"atoms": "Si2–O3", "group": "OH", "length_ang": 1.658, "bond_order": 0.71, "charge": -0.91, "hydrogen_bonds_accepted": 1, "angle_from_the_leaving_atom": 112}, {"atoms": "Si2–O4", "group": "OH", "length_ang": 1.64, "bond_order": 0.78, "charge": -0.94, "hydrogen_bonds_accepted": 0, "angle_from_the_leaving_atom": 107}]}, {"point": "saddle 1", "what": "Between the two ends of its descents, Si2–F6 forms.", "unstable_mode_per_cm": "106i", "that_mode_mostly_changes": ["Si2–F6"], "free_energy_at_25_C_kJ_per_mol": {"ωB97M-V": 44.7, "PBE0-D3(BJ)": 48.2, "r²SCAN-D4": 40.8, "LC-ωPBE-D3(BJ)": 55.0, "ωB97M-V in C-PCM": 37.4}, "energy_without_thermal_terms_by_ωB97M-V_kJ_per_mol": -41.5, "centre": "Si2", "centre's_charge": 1.52, "centre's_neighbours": [{"atoms": "Si2–Si5", "group": "SiH₃, which leaves", "length_ang": 2.334, "bond_order": 0.89, "charge": 0.3}, {"atoms": "Si2–O1", "group": "OH", "length_ang": 1.665, "bond_order": 0.72, "charge": -0.91, "hydrogen_bonds_accepted": 0, "angle_from_the_leaving_atom": 119}, {"atoms": "Si2–O3", "group": "OH", "length_ang": 1.71, "bond_order": 0.62, "charge": -0.91, "hydrogen_bonds_accepted": 1, "angle_from_the_leaving_atom": 105}, {"atoms": "Si2–O4", "group": "OH", "length_ang": 1.659, "bond_order": 0.73, "charge": -0.9, "hydrogen_bonds_accepted": 1, "angle_from_the_leaving_atom": 116}, {"atoms": "Si2–F6", "group": "F", "length_ang": 2.177, "bond_order": 0.22, "charge": -0.65, "hydrogen_bonds_accepted": 2, "angle_from_the_leaving_atom": 77}]}, {"point": "intermediate 1", "what": "an adduct", "molecules": "Si₂H₆O₃F⁻ + 6 H₂O", "free_energy_at_25_C_kJ_per_mol": {"ωB97M-V": 36.7, "PBE0-D3(BJ)": 37.7, "r²SCAN-D4": 30.6, "LC-ωPBE-D3(BJ)": 48.6, "ωB97M-V in C-PCM": 23.2}, "energy_without_thermal_terms_by_ωB97M-V_kJ_per_mol": -57.7, "centre": "Si2", "centre's_charge": 1.55, "centre's_neighbours": [{"atoms": "Si2–Si5", "group": "SiH₃, which leaves", "length_ang": 2.359, "bond_order": 0.87, "charge": 0.26}, {"atoms": "Si2–O1", "group": "OH", "length_ang": 1.696, "bond_order": 0.67, "charge": -0.88, "hydrogen_bonds_accepted": 1, "angle_from_the_leaving_atom": 123}, {"atoms": "Si2–O3", "group": "OH", "length_ang": 1.684, "bond_order": 0.69, "charge": -0.89, "hydrogen_bonds_accepted": 1, "angle_from_the_leaving_atom": 120}, {"atoms": "Si2–O4", "group": "OH", "length_ang": 1.771, "bond_order": 0.55, "charge": -0.91, "hydrogen_bonds_accepted": 1, "angle_from_the_leaving_atom": 95}, {"atoms": "Si2–F6", "group": "F", "length_ang": 1.793, "bond_order": 0.42, "charge": -0.63, "hydrogen_bonds_accepted": 1, "angle_from_the_leaving_atom": 85}]}, {"point": "saddle 2", "what": "Between the two ends of its descents, Si2–Si5 breaks.", "unstable_mode_per_cm": "132i", "that_mode_mostly_changes": ["Si2–Si5"], "free_energy_at_25_C_kJ_per_mol": {"ωB97M-V": 58.4, "PBE0-D3(BJ)": 58.9, "r²SCAN-D4": 57.6, "LC-ωPBE-D3(BJ)": 81.7, "ωB97M-V in C-PCM": 43.3}, "energy_without_thermal_terms_by_ωB97M-V_kJ_per_mol": -18.0, "centre": "Si2", "centre's_charge": 1.9, "centre's_neighbours": [{"atoms": "Si2–Si5", "group": "SiH₃, which leaves", "length_ang": 3.2, "bond_order": 0.24, "charge": -0.26}, {"atoms": "Si2–O1", "group": "OH", "length_ang": 1.644, "bond_order": 0.75, "charge": -0.91, "hydrogen_bonds_accepted": 0, "angle_from_the_leaving_atom": 81}, {"atoms": "Si2–O3", "group": "OH", "length_ang": 1.633, "bond_order": 0.75, "charge": -0.9, "hydrogen_bonds_accepted": 1, "angle_from_the_leaving_atom": 85}, {"atoms": "Si2–O4", "group": "OH", "length_ang": 1.653, "bond_order": 0.71, "charge": -0.88, "hydrogen_bonds_accepted": 1, "angle_from_the_leaving_atom": 80}, {"atoms": "Si2–F6", "group": "F", "length_ang": 1.635, "bond_order": 0.57, "charge": -0.62, "hydrogen_bonds_accepted": 0, "angle_from_the_leaving_atom": 176}]}, {"point": "intermediate 2", "what": "an intermediate with the bond broken and a new group on the centre", "molecules": "SiH₃O₃F + SiH₃⁻ + 6 H₂O", "free_energy_at_25_C_kJ_per_mol": {"ωB97M-V": 32.1, "PBE0-D3(BJ)": 26.6, "r²SCAN-D4": 21.5, "LC-ωPBE-D3(BJ)": 56.4, "ωB97M-V in C-PCM": 12.9}, "energy_without_thermal_terms_by_ωB97M-V_kJ_per_mol": -49.7, "centre": "Si2", "centre's_charge": 1.98, "centre's_neighbours": [{"atoms": "Si2–Si5", "group": "SiH₃, which leaves", "length_ang": 4.249, "bond_order": 0, "charge": -0.23}, {"atoms": "Si2–O1", "group": "OH", "length_ang": 1.621, "bond_order": 0.78, "charge": -0.93, "hydrogen_bonds_accepted": 1, "angle_from_the_leaving_atom": 41}, {"atoms": "Si2–O3", "group": "OH", "length_ang": 1.627, "bond_order": 0.76, "charge": -0.92, "hydrogen_bonds_accepted": 1, "angle_from_the_leaving_atom": 82}, {"atoms": "Si2–O4", "group": "OH", "length_ang": 1.62, "bond_order": 0.79, "charge": -0.94, "hydrogen_bonds_accepted": 0, "angle_from_the_leaving_atom": 152}, {"atoms": "Si2–F6", "group": "F", "length_ang": 1.616, "bond_order": 0.61, "charge": -0.59, "hydrogen_bonds_accepted": 0, "angle_from_the_leaving_atom": 95}]}, {"point": "saddle 3", "what": "Between the two ends of its descents, H13 moves from O1 to Si5.", "unstable_mode_per_cm": "912i", "that_mode_mostly_changes": ["Si5–H13", "O1–H13"], "free_energy_at_25_C_kJ_per_mol": {"ωB97M-V": 32.7, "PBE0-D3(BJ)": 24.7, "r²SCAN-D4": 15.5, "LC-ωPBE-D3(BJ)": 53.8, "ωB97M-V in C-PCM": 14.2}, "energy_without_thermal_terms_by_ωB97M-V_kJ_per_mol": -40.9, "centre": "Si2", "centre's_charge": 1.96, "centre's_neighbours": [{"atoms": "Si2–Si5", "group": "SiH₃, which leaves", "length_ang": 4.155, "bond_order": 0, "charge": -0.07}, {"atoms": "Si2–O1", "group": "OH", "length_ang": 1.606, "bond_order": 0.84, "charge": -0.98, "hydrogen_bonds_accepted": 1, "angle_from_the_leaving_atom": 39}, {"atoms": "Si2–O3", "group": "OH", "length_ang": 1.636, "bond_order": 0.74, "charge": -0.92, "hydrogen_bonds_accepted": 1, "angle_from_the_leaving_atom": 84}, {"atoms": "Si2–O4", "group": "OH", "length_ang": 1.629, "bond_order": 0.78, "charge": -0.94, "hydrogen_bonds_accepted": 0, "angle_from_the_leaving_atom": 152}, {"atoms": "Si2–F6", "group": "F", "length_ang": 1.622, "bond_order": 0.6, "charge": -0.6, "hydrogen_bonds_accepted": 0, "angle_from_the_leaving_atom": 96}], "other_changing_bonds": [{"atoms": "O1–H13", "length_ang": 1.171, "bond_order": 0.45}, {"atoms": "Si5–H13", "length_ang": 1.909, "bond_order": 0.47}]}, {"point": "the products' complex", "molecules": "SiH₂O₃F⁻ + SiH₄ + 6 H₂O", "free_energy_at_25_C_kJ_per_mol": {"ωB97M-V": -79.5, "PBE0-D3(BJ)": -67.1, "r²SCAN-D4": -84.7, "LC-ωPBE-D3(BJ)": -60.0, "ωB97M-V in C-PCM": -95.0}, "energy_without_thermal_terms_by_ωB97M-V_kJ_per_mol": -158.8, "centre": "Si2", "centre's_charge": 1.92, "centre's_neighbours": [{"atoms": "Si2–Si5", "group": "SiH₄, which leaves", "length_ang": 4.155, "bond_order": 0, "charge": 0.57}, {"atoms": "Si2–O1", "group": "O", "length_ang": 1.579, "bond_order": 0.97, "charge": -1.08, "hydrogen_bonds_accepted": 2}, {"atoms": "Si2–O3", "group": "OH", "length_ang": 1.653, "bond_order": 0.72, "charge": -0.93, "hydrogen_bonds_accepted": 1}, {"atoms": "Si2–O4", "group": "OH", "length_ang": 1.642, "bond_order": 0.74, "charge": -0.95, "hydrogen_bonds_accepted": 0}, {"atoms": "Si2–F6", "group": "F", "length_ang": 1.631, "bond_order": 0.59, "charge": -0.61, "hydrogen_bonds_accepted": 0}]}], "barrier": {"at_25_C_kJ_per_mol": {"ωB97M-V": 58.4, "PBE0-D3(BJ)": 58.9, "r²SCAN-D4": 57.6, "LC-ωPBE-D3(BJ)": 81.7, "ωB97M-V in C-PCM": 43.3}, "range_over_the_methods_kJ_per_mol": 38.4, "that_range_as_percent_of_ωB97M-V's_barrier": 66, "by_ωB97M-V_it_runs": "from the separate reactants to saddle 2", "its_parts_by_ωB97M-V_kJ_per_mol": {"energy_in_a_vacuum": -118.1, "the_continuum": 100.1, "zero_point_energy": 11.8, "thermal_enthalpy": -6.3, "minus_T_times_entropy": 71.0}, "the_same_rise_by_the_structures'_B3LYP-D4_kJ_per_mol": 75.6}, "rates": [{"celsius": 25, "barrier_by_ωB97M-V_kJ_per_mol": 58.4, "log10_of_the_rate_per_second_with_1_mol_per_L_of_etchant": {"ωB97M-V": 2.6, "PBE0-D3(BJ)": 2.5, "r²SCAN-D4": 2.7, "LC-ωPBE-D3(BJ)": -1.5, "ωB97M-V in C-PCM": 5.2}, "log10_of_the_dilute_rate_constant_from_the_separate_reactants_by_ωB97M-V_L_per_mol_s": 2.6}, {"celsius": 80, "barrier_by_ωB97M-V_kJ_per_mol": 71.1, "log10_of_the_rate_per_second_with_1_mol_per_L_of_etchant": {"ωB97M-V": 2.4, "PBE0-D3(BJ)": 2.3, "r²SCAN-D4": 2.5, "LC-ωPBE-D3(BJ)": -1.1, "ωB97M-V in C-PCM": 4.6}}], "net_reaction": {"about": "That bond's reaction with the neutral reagent, between separate molecules in the continuum with no explicit water, each at 1 mol/L but for water, which is pure. Against eight measured equilibria, ωB97M-V's net reactions are 28 kJ/mol (109%) too favourable for the four in which HF replaces a borate's OH, and 6 (47%) off on average for the rest. Against the NBS tables (Wagman et al., J. Phys. Chem. Ref. Data 11, Suppl. 2, 1982), ωB97M-V in SMD hydrates a lone HF 14 kJ/mol (43%) too weakly, and a water 4 kJ/mol (16%) too strongly, which by itself makes the side with HF too high.", "smiles": "F + O[Si](O)(O)[SiH3] >> O[Si](O)(O)F + [SiH4]", "free_energy_at_25_C_kJ_per_mol": {"ωB97M-V": -163.8, "PBE0-D3(BJ)": -142.8, "r²SCAN-D4": -160.7, "LC-ωPBE-D3(BJ)": -148.9, "CCSD(T)": -160.9, "ωB97M-V in C-PCM": -165.5}, "energy_without_thermal_terms_by_ωB97M-V_kJ_per_mol": -155.5}, "starts_in_the_search": 8316, "series": ["Si–SiH₃, with OH or SiH₃ on the centre, in which what changes is the number of SiH₃ groups on the centre", "Si–SiH₃, with H or OH on the centre, in which what changes is the number of OH groups on the centre", "Si–SiH₃, with OH or F on the centre, in which what changes is the number of F groups on the centre", "M(OH)₃–M′H₃, in which what changes is the elements M and M′", "Si(OH)₃ bound to a larger piece of Si or SiGe, in which what changes is the group that leaves", "Si(OH)₃ bound to a substituted Si, in which what changes is the group that leaves", "Si(OH)₃ bound to a dopant, in which what changes is the group that leaves", "Si(OH)₃–SiH₃ with each etchant"], "structures_ang": {"the separate cluster": ["O -1.732 -1.015 0.006", "Si -0.203 -0.495 -0.323", "O 0.936 -1.598 0.124", "O -0.298 -0.325 -1.960", "Si 0.374 1.481 0.791", "H -1.951 -1.254 0.920", "H 0.886 -2.505 -0.220", "H 0.492 -0.037 -2.441", "H 0.319 1.281 2.263", "H -0.574 2.564 0.421", "H 1.750 1.904 0.418"], "the reactants' complex": ["O -1.118 -0.904 -1.815", "Si -1.223 0.682 -1.438", "O -1.239 0.886 0.207", "O 0.013 1.594 -2.012", "Si -3.188 1.482 -2.429", "F 0.658 -2.424 -0.874", "O 0.055 -2.477 1.685", "O 2.349 1.533 -0.698", "O 2.827 -1.156 -0.367", "O 2.114 -0.670 2.299", "O 0.879 1.758 1.662", "O -2.246 -1.088 1.676", "H -0.392 -1.500 -1.431", "H -1.672 0.176 0.764", "H 0.903 1.565 -1.555", "H -4.375 0.743 -1.917", "H -3.160 1.325 -3.910", "H -3.388 2.926 -2.129", "H 0.254 -2.521 0.712", "H 0.744 -1.860 2.026", "H 2.592 0.578 -0.635", "H 1.974 1.741 0.186", "H 3.595 -1.637 -0.708", "H 2.016 -1.691 -0.622", "H 2.506 -0.851 1.416", "H 1.687 0.208 2.191", "H 0.662 2.529 2.206", "H 0.051 1.516 1.175", "H -1.414 -1.635 1.750", "H -2.465 -0.827 2.583"], "saddle 1": ["O -0.759 -1.447 -1.542", "Si 0.759 -0.889 -1.142", "O 1.171 -0.595 -2.775", "O 0.910 0.669 -0.591", "Si 2.361 -2.405 -0.378", "F 0.057 -1.368 0.862", "O -2.081 2.091 1.204", "O 0.621 1.736 1.901", "O 0.914 -0.705 3.240", "O -0.996 2.515 -1.384", "O -0.823 1.107 -3.886", "O -2.369 -0.579 1.538", "H -1.250 -1.776 -0.776", "H 2.031 -0.172 -2.910", "H 0.824 0.892 0.369", "H 1.755 -3.738 -0.106", "H 2.995 -1.933 0.884", "H 3.468 -2.632 -1.354", "H -2.297 1.128 1.318", "H -2.743 2.575 1.721", "H 0.687 0.977 2.522", "H -0.338 1.926 1.808", "H 1.856 -0.912 3.331", "H 0.658 -1.049 2.345", "H -1.549 2.461 -0.577", "H -0.247 1.913 -1.167", "H -0.121 0.499 -3.565", "H -1.060 1.621 -3.088", "H -1.463 -0.897 1.286", "H -2.971 -1.011 0.912"], "intermediate 1": ["O 0.331 -1.711 0.579", "Si -1.038 -1.000 -0.127", "O -0.877 0.599 -0.632", "O -0.559 -1.648 -1.704", "Si -3.160 -2.029 -0.123", "F -1.477 -0.460 1.525", "O 2.224 2.303 0.202", "O 0.051 0.935 3.260", "O 2.223 -0.005 1.779", "O 1.975 -1.390 -2.594", "O -0.376 2.702 1.204", "O 1.278 1.297 -2.199", "H 0.855 -2.224 -0.054", "H 0.454 1.051 -1.712", "H -1.178 -1.460 -2.424", "H -3.169 -3.202 0.803", "H -4.244 -1.122 0.355", "H -3.603 -2.551 -1.450", "H 2.287 0.782 1.186", "H 1.354 2.598 0.547", "H 0.921 0.647 2.897", "H -0.899 1.290 0.062", "H 1.593 -0.610 1.328", "H -0.576 0.362 2.767", "H 1.033 -1.548 -2.310", "H 2.024 -1.720 -3.504", "H -0.862 3.513 1.417", "H -0.262 2.214 2.058", "H 1.667 0.426 -2.433", "H 2.008 1.961 -0.699"], "saddle 2": ["O -0.074 -3.076 1.846", "Si -0.483 -1.661 1.115", "O -0.022 -1.427 -0.433", "O -0.724 -0.322 2.055", "Si 2.550 -0.957 1.853", "F -2.059 -2.008 0.849", "O -2.809 1.445 1.612", "O 0.608 0.275 -3.834", "O 1.879 0.214 -1.310", "O 0.798 2.390 -0.159", "O -1.699 -0.305 -2.289", "O -1.810 2.102 -0.888", "H 0.855 -3.060 2.133", "H -3.632 0.934 1.602", "H 0.094 0.089 2.377", "H 3.420 -1.485 2.986", "H 2.718 0.531 2.140", "H 3.567 -1.067 0.727", "H 1.570 1.054 -0.872", "H -2.106 0.789 1.827", "H -0.271 0.068 -3.454", "H 0.778 -0.881 -0.673", "H 2.778 0.051 -0.981", "H 1.192 0.263 -3.047", "H 0.819 2.253 0.800", "H -0.160 2.299 -0.411", "H -2.483 -0.831 -2.508", "H -1.197 -0.829 -1.619", "H -2.249 1.882 -0.032", "H -1.847 1.269 -1.410"], "intermediate 2": ["O -2.058 -0.432 -0.292", "Si -1.557 -0.765 1.213", "O -0.525 0.345 1.805", "O -0.979 -2.274 1.323", "Si -2.890 2.567 -1.061", "F -2.817 -0.771 2.226", "O 2.854 -1.228 0.294", "O -0.114 -1.053 -2.251", "O 0.822 -2.944 -0.560", "O 0.439 2.261 0.319", "O 1.901 -0.538 2.803", "O 1.886 0.670 -1.357", "H -2.372 0.534 -0.533", "H -0.193 1.100 1.222", "H 2.571 -0.978 1.206", "H -3.319 2.996 -2.458", "H -3.895 3.396 -0.271", "H -1.713 3.541 -0.929", "H 2.329 0.010 -0.754", "H 2.235 -1.944 0.031", "H 0.582 -0.385 -2.054", "H -0.860 -0.803 -1.663", "H 0.850 -3.848 -0.909", "H 0.497 -2.363 -1.301", "H -0.298 2.662 -0.181", "H 0.975 1.766 -0.350", "H 1.017 -0.196 2.532", "H 2.350 0.219 3.209", "H 2.586 1.035 -1.919", "H -0.305 -2.583 0.660"], "saddle 3": ["O -2.031 -0.373 -0.286", "Si -1.549 -0.730 1.204", "O -0.503 0.362 1.827", "O -0.969 -2.245 1.351", "Si -2.875 2.480 -1.076", "F -2.805 -0.731 2.229", "O 2.843 -1.256 0.286", "O -0.150 -0.989 -2.222", "O 0.792 -2.930 -0.594", "O 0.482 2.295 0.331", "O 1.895 -0.584 2.801", "O 1.912 0.682 -1.341", "H -2.382 0.708 -0.566", "H -0.174 1.117 1.250", "H 2.561 -1.014 1.201", "H -3.328 2.773 -2.491", "H -3.940 3.222 -0.294", "H -1.746 3.496 -0.969", "H 2.341 0.006 -0.745", "H 2.214 -1.959 0.011", "H 0.565 -0.341 -2.035", "H -0.873 -0.739 -1.599", "H 0.806 -3.825 -0.965", "H 0.461 -2.328 -1.315", "H -0.241 2.701 -0.179", "H 1.017 1.787 -0.331", "H 1.018 -0.222 2.531", "H 2.357 0.160 3.216", "H 2.620 1.038 -1.899", "H -0.319 -2.564 0.672"], "the products' complex": ["O -0.858 0.041 -0.989", "Si -1.354 -1.167 -0.102", "O -1.713 -0.745 1.456", "O -0.376 -2.485 -0.037", "Si 0.885 -1.602 -3.574", "F -2.728 -1.811 -0.701", "O 2.080 -1.601 0.833", "O -2.049 2.370 -0.841", "O 0.981 1.905 2.036", "O -1.804 1.927 1.877", "O 0.657 -0.681 3.067", "O 1.540 0.858 -0.406", "H 0.720 -0.154 -3.846", "H -1.826 0.230 1.627", "H 0.555 -2.285 0.234", "H -0.440 -2.241 -3.396", "H 1.565 -2.229 -4.738", "H 1.721 -1.800 -2.369", "H 2.085 -0.754 0.333", "H 1.713 -1.343 1.711", "H 0.615 0.567 -0.707", "H -2.946 2.282 -1.196", "H 1.550 2.642 2.301", "H -1.626 1.460 -0.953", "H -0.831 2.035 1.986", "H -1.974 2.212 0.947", "H -0.202 -0.842 2.622", "H 0.838 0.262 2.861", "H 1.952 1.306 -1.158", "H 1.270 1.642 1.124"]}, "run_times": ["search by a learned potential (OrbMol-v2) plus a model of solvation (30 atoms): 720 s on 32 vCPUs (AMD EPYC).", "convergence of saddles, with the descents to their ends, by B3LYP-D4 in C-PCM water, in PySCF, 4 runs (30 atoms): 420 to 979 s each on 8 vCPUs (AMD EPYC).", "relaxation of the lowest candidates by B3LYP-D4 in C-PCM water, in PySCF, 5 runs (30 atoms): 50 to 770 s each on 8 vCPUs (AMD EPYC).", "vibrations by B3LYP-D4 in C-PCM water, in PySCF, 7 runs (30 atoms): 539 to 811 s each on 32 vCPUs (AMD EPYC, Intel Xeon).", "def2-TZVPD single points in PySCF, in four functionals in SMD water, and in ωB97M-V also in C-PCM and a vacuum, 9 runs (30 atoms): 564 to 741 s each on 8 vCPUs (AMD EPYC, Intel Xeon).", "search by a learned potential (OrbMol-v2) plus a model of solvation, 2 runs (11 to 19 atoms): 36 to 645 s each on 16 vCPUs (AMD EPYC).", "relaxation of the lowest candidates by B3LYP-D4 in C-PCM water, in PySCF, 5 runs (2 to 19 atoms): 12 to 289 s each on 4 vCPUs (AMD EPYC).", "vibrations by B3LYP-D4 in C-PCM water, in PySCF, 4 runs (2 to 11 atoms): 7 to 167 s each on 4 vCPUs (AMD EPYC).", "vibrations by B3LYP-D4 in C-PCM water, in PySCF (19 atoms): 385 s on 16 vCPUs (AMD EPYC).", "search by a learned potential (OrbMol-v2) plus a model of solvation, 3 runs (2 to 8 atoms): 11 to 142 s each on 4 vCPUs (AMD EPYC).", "def2-TZVPD single points in PySCF, in four functionals in SMD water, and in ωB97M-V also in C-PCM and a vacuum, 5 runs (2 to 19 atoms): 11 to 246 s each on 4 vCPUs (AMD EPYC, Intel Xeon)."]}